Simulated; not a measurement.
{"formula": "FeInF6", "space_group": "R-3", "property": "infrared spectrum", "method": {"name": "r²SCAN+U (U = 2.5 eV on Fe), from the harmonic vibrations at Γ and the Born charges, with those charges from Berry phases, and with the electronic permittivity in HSE06", "program": "dft", "known_error": "In our tests of r²SCAN on 200 measured infrared and Raman lines of 41 crystals, half of the frequencies were within 1.6% and nine in ten within 7%, soft ones worst, but no intensity was compared with a measurement; none of those tests was on a magnet."}, "notes": ["In our tests HSE06's electronic permittivity was 5% below the measured one in MnO, and 7 to 25% below PBEsol+U's in four oxides.", "By symmetry, the optical modes are 3Ag + 3Eg, seen in Raman spectra alone; and 4Au + 4Eu, seen in infrared spectra alone.", "Only a few kinds of bond are examined in naming a mode's motion, so it may also stretch others.", "The magnetic order has less symmetry than the atoms, and the modes are averaged over its domains, so any splitting that it causes is left out.", "The lines are at their harmonic, transverse frequencies. Stability away from Γ wasn't calculated. Intensities are areas, averaged over directions and for a mole of the formula as it's written. A relative one has the largest as 100, and is null where symmetry forbids the line. Brackets give the direction of the field that is absorbed. Only the main shares of the kinetic energy are given.", "The remaining notes are on the crystal's structure and ground state.", "In our tests on five chlorides and bromides, the gap in r²SCAN with a U was up to 1.5 eV too narrow. We have tested no fluoride, whose gap may be several eV too narrow.", "r²SCAN+U can choose the wrong magnetic order, or give one to a crystal that really has none."], "structure": {"cell": {"a": 5.188, "c": 14.01}, "sites": [["Fe", "3a", 0, 0, 0], ["In", "3b", 0, 0, 0.5], ["F", "18f", 0.0138, 0.3813, 0.747]], "relaxed_in": "r²SCAN+U (U = 2.5 eV on Fe)", "starting_structure": "a calculated one, made by putting other elements into a structure from the Materials Project or the Crystallography Open Database and relaxing it with the learned potential PET-OMat"}, "values": {"infrared_active_lines": 8, "strongest_line_cm-1": 508, "its_intensity_km_per_mol": 1041, "total_intensity_km_per_mol": 2601, "highest_polar_longitudinal_frequency_cm-1": 638, "lines": [{"frequency_cm-1": 123, "symmetry": "Eg", "relative_intensity": null, "raman_active": true, "kinetic_energy": "F 100%"}, {"frequency_cm-1": 141, "symmetry": "Eu (⊥ c)", "relative_intensity": 10, "raman_active": false, "kinetic_energy": "F 88%"}, {"frequency_cm-1": 155, "symmetry": "Au (∥ c)", "relative_intensity": 13, "raman_active": false, "kinetic_energy": "F 69%, In 31%"}, {"frequency_cm-1": 183, "symmetry": "Eu (⊥ c)", "relative_intensity": 19, "raman_active": false, "kinetic_energy": "F 51%, In 25%, Fe 24%"}, {"frequency_cm-1": 207, "symmetry": "Au (∥ c)", "relative_intensity": 11, "raman_active": false, "kinetic_energy": "F 77%, Fe 23%"}, {"frequency_cm-1": 221, "symmetry": "Ag", "relative_intensity": null, "raman_active": true, "kinetic_energy": "F 100%"}, {"frequency_cm-1": 255, "symmetry": "Ag", "relative_intensity": null, "raman_active": true, "kinetic_energy": "F 100%"}, {"frequency_cm-1": 286, "symmetry": "Eg", "relative_intensity": null, "raman_active": true, "kinetic_energy": "F 100%"}, {"frequency_cm-1": 340, "symmetry": "Eu (⊥ c)", "relative_intensity": 32, "raman_active": false, "kinetic_energy": "Fe 47%, F 34%, In 20%"}, {"frequency_cm-1": 349, "symmetry": "Au (∥ c)", "relative_intensity": 0, "raman_active": false, "kinetic_energy": "Fe 45%, F 30%, In 25%"}, {"frequency_cm-1": 417, "symmetry": "Eg", "relative_intensity": null, "raman_active": true, "kinetic_energy": "F 100%", "motion": "stretches Fe–F"}, {"frequency_cm-1": 503, "symmetry": "Au (∥ c)", "relative_intensity": 65, "raman_active": false, "kinetic_energy": "F 84%", "motion": "stretches Fe–F"}, {"frequency_cm-1": 508, "symmetry": "Eu (⊥ c)", "relative_intensity": 100, "raman_active": false, "kinetic_energy": "F 87%", "motion": "stretches Fe–F"}, {"frequency_cm-1": 614, "symmetry": "Ag", "relative_intensity": null, "raman_active": true, "kinetic_energy": "F 100%", "motion": "stretches Fe–F"}]}, "ground_state": {"method": "r²SCAN+U", "program": "dft", "energy_above_hull_meV_per_atom": 7, "magnetic_order": "antiferromagnetic"}, "notes_on_the_results": {"notes": ["The Born charges, as means over directions and each element's atoms, are 3.53 for Fe, 3.46 for In and −1.16 for F. A line's dipole needn't follow from the mean Born charges, since their principal values run from −2.08 to −0.68 for F."]}, "run_times": {"this_property": ["r²SCAN+U finite-difference Γ-point phonons with their ground state (16 atoms, 48 k-points, spin-polarised): 4.0 min on 16 vCPUs (AMD EPYC).", "r²SCAN+U single point with Berry-phase polarisation, 25 runs (16 atoms, 60 k-points, spin-polarised): 7 to 19 s each on 16 vCPUs, summing to 5.4 min.", "HSE06 single point (16 atoms, 12 k-points, spin-polarised): 14 s on 16 vCPUs (AMD EPYC).", "HSE06 DFPT permittivity and Born charges with their ground state (16 atoms, 12 k-points, further k-points of its own for the field's response, spin-polarised): 2.6 min on 16 vCPUs (AMD EPYC).", "Together these used 3.3 vCPU-hours."]}}